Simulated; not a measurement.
{"formula": "Tl4CdU3O12", "space_group": "Im-3m", "property": "relaxed structure and formation energy", "method": {"name": "r²SCAN", "program": "dft", "known_error": "On compounds of Pa to Cm in our tests, with or without rVV10, it missed over 50 measured formation enthalpies by 0.07 to 0.08 eV per atom and 147 volumes by 2.2% on average. Its competing phases and elements may have used any of our builds. Put on one zero, their energies agreed within 0.13 meV per atom in nine of ten, but about one magnetic run in fifty ended in another state."}, "notes": ["A learned potential took the relaxation's first steps, and DFT finished it. No distortion of lower symmetry was looked for, except any that an order of spins or orbitals brings, so the crystal may be unstable against one.", "The values with spin–orbit coupling rest on a further run, with no atom moved. All the others leave it out. With Pa to Cm we haven't tested the coupling's effect on the formation energy against measurement, and it can differ much between functionals and between programs.", "The hull is built from a list of measured and predicted phases of these elements, in the same method. Most of those were relaxed by a learned potential and then loosely by DFT, which in a few left the potential's cell as it was.", "In our tests the cohesive energies of Th to Cm missed by up to 1 eV per atom.", "Without spin–orbit coupling, which lowers free atoms of Tl, Pb, Bi and Po, the cohesive energy is too high.", "A label such as O1 counts that element's sites, in the structure's order.", "The formation energy is relative to hcp Tl, hcp Cd, α-U and O₂ molecules.", "Our list of phases has no other structure of this formula, so none was compared.", "Uranium has no stable isotope, so this crystal is radioactive.", "Where empty 5f levels set the gap, that in r²SCAN can be far narrower than a hybrid functional's, and we haven't tested it against measurement.", "With spin–orbit coupling a gap in r²SCAN is usually too narrow, so it needn't be nearer the real one than the gap without."], "caution": "Some of these results are doubtful; see the notes after them.", "values": {"formation_energy_eV_per_atom": -2.397, "energy_above_hull_meV_per_atom": 0, "cohesive_energy_eV_per_atom": 5.39, "band_gap_eV": 1.77, "density_g_per_cm3": 9.46, "volume_Å3_per_atom": 16.11, "magnetic_order": "none", "formation_energy_with_spin_orbit_eV_per_atom": -2.393, "band_gap_with_spin_orbit_eV": 1.45, "dimensions_of_bonding": 3, "is_polar": false, "nearest_neighbours_Å": {"U–O": 1.96, "Cd–O": 2.36, "Tl–O": 3.05}, "neighbours": {"Tl": "12 O (6 at 3.05 and 6 at 3.06 Å) [TlO₁₂ cuboctahedron]", "Cd": "6 O at 2.36 Å [CdO₆ octahedron]", "U": "6 O (2 at 1.96 and 4 at 2.16 Å) [UO₆ octahedron, uneven bonds]", "O1": "2 U at 2.16 Å (180° apart) and 4 Tl at 3.05 Å", "O2": "1 U at 1.96 Å, 1 Cd at 2.36 Å and 4 Tl at 3.06 Å"}, "shortest_distances_of_other_pairs_Å": {"Tl–Cd": 3.74, "Tl–U": 3.74}, "lowest_mixture_of_other_formulas": [{"formula": "Tl2U2O7", "space_group": "Imma", "share_of_atoms": 0.55, "formation_energy_eV_per_atom": -2.669, "structure_is_by_analogy": true}, {"formula": "Tl2UO4", "space_group": "Cmce", "share_of_atoms": 0.35, "formation_energy_eV_per_atom": -2.272, "structure_is_from": "our own calculations"}, {"formula": "CdO", "space_group": "Fm-3m", "share_of_atoms": 0.1, "formation_energy_eV_per_atom": -1.257, "structure_is_from": "the Materials Project"}], "energy_above_that_mixture_meV_per_atom": -8}, "structure": {"cell": {"a": 8.638}, "sites": [["Tl", "8c", 0.25, 0.25, 0.25], ["Cd", "2a", 0, 0, 0], ["U", "6b", 0, 0.5, 0.5], ["O", "12d", 0.25, 0, 0.5], ["O", "12e", 0.2733, 0, 0]], "relaxed_in": "r²SCAN", "before_relaxation": {"source": "a calculated one from the Alexandria database", "space_group": "Im-3m", "cell": {"a": 8.721}, "sites": [["Tl", "8c", 0.25, 0.25, 0.25], ["Cd", "2a", 0, 0, 0], ["U", "6b", 0, 0.5, 0.5], ["O", "12d", 0.25, 0, 0.5], ["O", "12e", 0.2739, 0, 0]]}}, "notes_on_the_results": {"notes": ["Through its 12 O, Tl shares faces with 6 Tl, 2 Cd and 6 U, and corners with 12 Tl. Through its 6 O, Cd shares faces with 8 Tl, and corners with 6 U. Through its 6 O, U shares faces with 8 Tl, and corners with 2 Cd and 4 U (U–O–U 180°).", "The relaxed crystal is itself among the listed phases, one from Alexandria.", "No moments survive from a start with parallel spins.", "Whether the band gap is direct is left open, since the calculated cell is nearly 4 copies of a smaller one, whose bands it folds together."]}, "run_times": {"relaxation_and_ground_state": ["The learned potential PET-OMat, first guess at the structure, which DFT may not use (20 atoms): 12 s on 4 vCPUs (AMD EPYC).", "r²SCAN single point, 3 runs (20 atoms): from 5 s (3×3×3 k-mesh) to 11 s (3×3×3 k-mesh, spin-polarised) on 4 vCPUs (AMD EPYC), summing to 23 s.", "r²SCAN relaxation (20 atoms, 3×3×3 k-mesh, 4 steps): 17 s on 4 vCPUs (AMD EPYC).", "r²SCAN single point with band energies, 2 runs (20 atoms, 3×3×3 k-mesh): 5 s (bands at 4 k-points) and 8 s (bands at 20 k-points) on 4 vCPUs (AMD EPYC).", "r²SCAN+SOC single point with band energies, 2 runs (20 atoms, 3×3×3 k-mesh): 7 s (bands at 9 k-points) and 9 s (with a search for the band edges over many further k-points) on 16 vCPUs.", "Together these used 8.6 vCPU-minutes."]}}